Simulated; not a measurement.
{"formula": "Sr2NpO2N2", "space_group": "I4/mmm", "property": "electric field gradients and quadrupole couplings", "method": {"name": "r²SCAN", "program": "dft", "known_error": "In our tests on 74 crystals, none a known magnet or with a U, 83 quadrupole couplings lay typically 10% from the measured ones, but small ones can be far off, and in four salts with nearly degenerate d orbitals Fe's Mössbauer splittings were mostly 1.6 to 3 times too large."}, "notes": ["The gradients are for atoms at rest. Vzz is the tensor's principal value of largest size. A coupling is the size of eQVzz/h, for the isotope's tabulated quadrupole moment Q (Stone, IAEA, INDC(NDS)-0833, 2021).", "Spin–orbit coupling is left out, which can move the gradients at and beside Np. In our tests it moved some heavy elements' by next to nothing, and Bi's in Bi₂Se₃ by over half.", "The gradients are those of the magnetic state, whose order, uneven filling of the orbitals or slight distortion can give a site a gradient or an asymmetry that the structure's symmetry forbids. Where it makes a site's atoms differ, the largest is given. An NQR line leaves out the hyperfine field of that order, which would split it.", "The remaining notes are on the crystal's structure and ground state.", "A partly filled 5f shell has several states in r²SCAN, and a calculation can end in one that is up to 0.1 eV per atom above the lowest, with another gap and another ranking of the magnetic orders.", "The ground state's moments on neptunium are the spins alone, without the orbital moments that spin–orbit coupling brings. The real moments on neptunium, and their order, may be quite different, or they may vanish.", "r²SCAN puts the filled 5f levels of neptunium too high and the empty ones too low, so the real gap may be much wider than r²SCAN's.", "With spin–orbit coupling a gap in r²SCAN is usually too narrow, so it needn't be nearer the real one than the gap without.", "r²SCAN can choose the wrong magnetic order, or give one to a crystal that really has none."], "structure": {"cell": {"a": 4.176, "c": 13.008}, "sites": [["Sr", "4e", 0, 0, 0.3533], ["Np", "2a", 0, 0, 0], ["O", "4e", 0, 0, 0.1669], ["N", "4c", 0, 0.5, 0]], "relaxed_in": "r²SCAN", "starting_structure": "a calculated one from the Alexandria database"}, "values": {"sites": {"Sr": {"Vzz_1e21_V_per_m2": -8.55, "asymmetry": 0.0, "isotope": "87Sr", "quadrupole_coupling_size_MHz": 63.1, "highest_NQR_line_MHz": 10.5}, "Np": {"Vzz_1e21_V_per_m2": null}, "O": {"Vzz_1e21_V_per_m2": -1.27, "asymmetry": 0.0, "isotope": "17O", "quadrupole_coupling_size_MHz": 0.785, "highest_NQR_line_MHz": 0.235}, "N": {"Vzz_1e21_V_per_m2": 0.54, "asymmetry": 0.76, "Vzz_axis": "at right angles to c (towards a neighbouring Np)", "isotope": "14N", "quadrupole_coupling_size_MHz": 0.267, "highest_NQR_line_MHz": 0.251}}}, "ground_state": {"method": "r²SCAN", "program": "dft", "energy_above_hull_meV_per_atom": 2, "magnetic_order": "antiferromagnetic"}, "notes_on_the_results": {"notes": ["In 10²¹ V/m², Vzz comes out as −20.1 (asymmetry 0.00) at Np. That isn't given as a value, since the f shell may be partly filled, and this calculation can't be relied on for which of its orbitals are filled.", "By Löwdin's projections, N's p orbital along the axis of Vzz holds 1.21 electrons, and the two across it 1.36 each on average. These counts move charge from anions to cations, so they compare only between sites with like neighbours, and to about 0.03 electron. In our tests an imbalance of under 0.2 electron followed the gradient poorly."]}, "run_times": {"this_property": ["r²SCAN single point with electric field gradients (14 atoms, 200 k-points, spin-polarised): 37 s on 16 vCPUs (Intel Xeon).", "r²SCAN single point (14 atoms, 200 k-points, spin-polarised): 41 s on 16 vCPUs (Intel Xeon).", "Together these used 21 vCPU-minutes."]}}